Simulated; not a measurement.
{"material": "amorphous Si₆₅Al₂₀Ca₁₅ oxide", "family": "silicate glasses and oxynitrides", "design": {"base": "Si", "second": "Ca", "second_percent": 15, "third": "Al", "third_percent": 20, "fourth": null, "fourth_percent": 0, "nitrogen": 0}, "nominal_atomic_percent": {"Al": 7.27, "Ca": 5.45, "O": 63.64, "Si": 23.64}, "method": "One cell of this glass, which learned potentials quenched from the melt and DFT then relaxed. One cell's values scatter about the glass's. Springs kept the hot anions from pairing. So fast a quench leaves more disorder than a real glass has, and the composition may really crystallise or unmix. VASP then calculated the cells in r²SCAN+rVV10 at one k-point, without spin. A cell counts as relaxed if no force is over 0.15 eV/Å. A learned potential proposes how the ions follow a strain or a field, and directions in which it slides are pinned. That can leave one cell's modulus a fifth too high. The moduli are Voigt's averages, an upper bound. Neighbours are counted within 1.32 times the cation's usual distance to its three nearest anions, and their means are over the cations. The mean bond length averages each kind of bond's median. The formation energy is from the elements' crystals and molecules, whose runs had their own cutoff and k-meshes, with no correction. The electrons' responses are plain r²SCAN's. The spectrum is of independent electrons on a finer mesh, with the empty bands raised by HSE06's shift. Tauc's line is fitted where α is 30,000 to 200,000 per cm, and no gap is given where it ends well below the cells' lowest transitions. The index is at 633 nm, from ε∞ in a finite field, with that spectrum's dispersion.", "check_against_measurements": {"summary": "Against measurements on dense films and bulk glasses of oxides and oxynitrides, this method's mean error, and its root-mean-square error in a change, were: density 1% low and 5% (45 cases); Young's modulus 18% low and 21% (29 cases); index 1% high and 3% (34 cases); dielectric constant κ 3% low and 37% (76 cases); Tauc gap 13% low and 23% (31 cases, and 1 with no value). Over amorphous materials of all sorts, they were 1% high and 2% for 50 bond lengths, and 1% high and 13% for 53 coordination numbers. No formation energy or thermal conductivity was compared.", "properties": {"density": {"bar": "met", "least_change_taken_as_resolved": "12%"}, "Young's modulus": {"bar": "missed, with an error in a change of 21% (23% among films), against a bar of 11% and 64% for predicting no change", "least_change_taken_as_resolved": "26%"}, "refractive index": {"bar": "missed, with an error in a change of 4.1% among films, against a bar of 3.5% and 19% for predicting no change", "least_change_taken_as_resolved": "7%"}, "dielectric constant κ": {"bar": "missed, with an error in a change of 37% (45% among films), against a bar of 15% and 90% for predicting no change", "least_change_taken_as_resolved": "45%"}, "Tauc gap": {"bar": "missed, with an error in a change of 23%, against a bar of 9% and 39% for predicting no change", "least_change_taken_as_resolved": "26%"}, "mean bond length": {"bar": "missed, with an error in a change of 2.7% among films, against a bar of 2% and 22% for predicting no change", "least_change_taken_as_resolved": "4%"}, "mean coordination number": {"bar": "missed, with an error in a change of 13% (15% among films), against a bar of 10% and 69% for predicting no change", "least_change_taken_as_resolved": "17%"}}}, "atoms_in_the_cell": {"Al": 6, "Ca": 6, "O": 63, "Si": 24}, "density_g_per_cm3": 2.308, "youngs_modulus_gpa": 54.933, "mean_coordination": 4.361, "mean_bond_length_angstrom": 1.823, "formation_energy_ev_per_atom": -3.07, "static_dielectric_constant": 5.533, "refractive_index": 1.496, "tauc_gap_ev": 6.555, "bulk_modulus_gpa": 39.001, "shear_modulus_gpa": 21.708, "electronic_dielectric_constant": 2.211, "hse06_gap_between_levels_at_gamma_ev": 5.219, "failures": [], "structure_from_the_learned_potential": {"cubic_cell_side_angstrom": 11.524, "positions_angstrom": {"Al": [[10.333, 11.322, 10.775], [2.308, 9.837, 2.657], [9.927, 0.895, 2.101], [8.633, 1.859, 9.203], [7.467, 6.131, 3.158], [5.895, 4.918, 0.063]], "Ca": [[1.42, 0.432, 0.562], [9.954, 6.315, 0.413], [10.976, 3.876, 2.341], [4.456, 5.836, 5.46], [5.542, 8.63, 3.799], [4.945, 2.184, 10.965]], "O": [[11.005, 1.42, 3.44], [8.366, 0.738, 5.044], [0.694, 10.267, 7.522], [7.57, 8.621, 8.95], [9.055, 10.448, 10.071], [9.633, 7.821, 10.475], [4.633, 2.247, 8.345], [6.231, 6.58, 0.277], [4.854, 10.487, 10.683], [0.439, 11.044, 10.098], [1.837, 9.218, 5.366], [10.254, 4.214, 0.012], [1.045, 6.873, 4.482], [3.667, 7.616, 4.243], [4.06, 3.852, 3.801], [7.193, 3.743, 0.322], [8.753, 5.703, 7.179], [8.568, 11.432, 2.58], [8.462, 4.988, 2.282], [10.693, 11.376, 0.926], [1.871, 2.309, 3.945], [6.69, 7.54, 6.76], [8.522, 3.161, 6.216], [4.359, 4.742, 7.556], [8.939, 1.007, 7.697], [2.745, 1.834, 10.66], [5.18, 11.302, 8.243], [9.053, 2.468, 1.917], [2.911, 10.071, 0.96], [1.144, 8.584, 2.546], [2.807, 10.264, 9.08], [5.262, 4.319, 10.064], [10.79, 9.992, 5.331], [6.554, 3.169, 2.773], [9.798, 1.576, 10.53], [11.379, 6.172, 2.189], [3.454, 2.79, 6.025], [6.731, 4.253, 7.745], [1.576, 11.445, 2.814], [6.554, 1.436, 6.72], [1.102, 0.246, 5.362], [10.288, 8.025, 3.661], [4.326, 1.302, 3.926], [0.37, 2.868, 9.833], [3.893, 10.222, 3.459], [2.798, 6.803, 6.468], [5.766, 5.617, 3.26], [5.282, 8.93, 1.321], [4.95, 8.794, 8.535], [8.958, 3.541, 8.826], [5.911, 6.485, 8.95], [4.717, 4.196, 1.197], [0.143, 2.288, 0.873], [6.851, 1.533, 9.439], [4.967, 0.095, 1.542], [2.359, 3.449, 8.44], [7.763, 6.37, 4.812], [7.492, 8.936, 0.003], [1.677, 1.015, 8.383], [6.264, 11.011, 3.843], [7.262, 7.702, 2.384], [9.322, 8.001, 6.178], [8.29, 9.643, 4.51]], "Si": [[9.705, 8.899, 4.884], [0.934, 0.932, 3.899], [4.846, 11.498, 3.2], [1.376, 11.001, 8.779], [6.294, 7.923, 8.324], [1.8, 2.275, 9.419], [5.255, 4.179, 2.722], [6.605, 7.997, 0.921], [7.919, 11.143, 3.972], [3.389, 2.509, 4.44], [0.234, 7.397, 3.163], [10.878, 2.827, 11.09], [8.546, 8.933, 10.244], [5.89, 1.218, 8.161], [7.862, 3.517, 1.781], [8.342, 4.172, 7.504], [8.175, 1.56, 6.405], [5.595, 4.956, 8.624], [3.651, 3.266, 7.547], [2.326, 7.625, 5.207], [4.41, 10.196, 9.123], [8.163, 6.894, 6.257], [0.742, 10.28, 5.915], [4.484, 10.23, 0.71]]}}, "structure_relaxed_by_dft": {"cubic_cell_side_angstrom": 11.446, "positions_angstrom": {"Al": [[10.26, 11.145, 10.693], [2.282, 9.777, 2.716], [9.939, 0.93, 1.994], [8.582, 1.75, 9.122], [7.484, 6.16, 3.108], [5.742, 4.879, 0.093]], "Ca": [[1.393, 0.358, 0.568], [9.983, 6.267, 0.405], [10.816, 3.84, 2.422], [4.499, 5.948, 5.523], [5.531, 8.626, 3.739], [5.038, 2.042, 10.933]], "O": [[10.883, 1.456, 3.452], [8.357, 0.77, 4.935], [0.661, 10.179, 7.435], [7.611, 8.457, 8.739], [8.967, 10.373, 9.902], [9.576, 7.792, 10.449], [4.61, 2.201, 8.289], [6.164, 6.525, 0.266], [4.79, 10.425, 10.574], [0.437, 10.902, 10.011], [1.844, 9.29, 5.216], [10.193, 4.156, 0.026], [1.036, 6.885, 4.547], [3.644, 7.628, 4.19], [4.038, 3.962, 3.939], [6.98, 3.61, 0.332], [8.693, 5.661, 7.198], [8.567, 11.363, 2.471], [8.367, 4.991, 2.151], [10.643, 11.16, 0.911], [1.838, 2.385, 3.865], [6.615, 7.384, 6.61], [8.482, 3.152, 6.173], [4.323, 4.671, 7.474], [8.915, 0.957, 7.595], [2.8, 1.738, 10.661], [5.11, 11.176, 8.101], [8.916, 2.453, 1.918], [2.866, 10.006, 0.988], [1.133, 8.511, 2.535], [2.777, 10.072, 8.97], [5.127, 4.256, 10.022], [10.7, 9.994, 5.231], [6.475, 3.26, 2.851], [9.694, 1.487, 10.488], [11.311, 6.081, 2.254], [3.326, 2.671, 6.025], [6.695, 4.136, 7.762], [1.537, 11.389, 2.835], [6.526, 1.397, 6.626], [1.075, 0.364, 5.37], [10.201, 7.964, 3.651], [4.29, 1.401, 3.825], [0.413, 2.7, 9.909], [3.889, 10.219, 3.436], [2.854, 6.973, 6.504], [5.765, 5.729, 3.354], [5.242, 8.894, 1.307], [4.965, 8.686, 8.453], [8.936, 3.442, 8.792], [5.899, 6.383, 8.867], [4.603, 4.322, 1.325], [11.382, 2.125, 0.991], [6.811, 1.427, 9.347], [4.918, 0.152, 1.469], [2.352, 3.407, 8.476], [7.968, 6.269, 4.728], [7.326, 8.891, 11.281], [1.739, 0.957, 8.356], [6.247, 11.026, 3.744], [7.276, 7.711, 2.302], [9.251, 8.013, 6.178], [8.2, 9.597, 4.439]], "Si": [[9.616, 8.873, 4.846], [0.903, 1.001, 3.884], [4.818, 0.055, 3.139], [1.375, 10.862, 8.701], [6.279, 7.794, 8.196], [1.85, 2.188, 9.43], [5.197, 4.302, 2.82], [6.551, 7.959, 0.861], [7.903, 11.107, 3.859], [3.343, 2.566, 4.422], [0.233, 7.339, 3.192], [10.737, 2.727, 11.064], [8.474, 8.853, 10.089], [5.846, 1.161, 8.057], [7.734, 3.497, 1.771], [8.305, 4.115, 7.495], [8.149, 1.542, 6.315], [5.532, 4.856, 8.586], [3.596, 3.203, 7.513], [2.336, 7.678, 5.188], [4.377, 10.075, 9.017], [8.172, 6.82, 6.198], [0.718, 10.292, 5.835], [4.427, 10.178, 0.686]]}}, "run_times": ["melt and quench on the learned potential PET-MAD-S 1.6 (with VASP's single points, to correct its pressure), 6 runs (99 to 104 atoms): 6,568 to 9,669 s each on 4 vCPUs (AMD EPYC).", "r²SCAN+rVV10 relaxation in VASP, 6 runs (99 to 104 atoms): 301 to 1,063 s each on 16 vCPUs (AMD EPYC, Intel Xeon).", "r²SCAN response to a field in VASP, 4 runs (99 to 104 atoms): 768 to 3,261 s each on 16 vCPUs (AMD EPYC, Intel Xeon).", "r²SCAN response to a field in VASP (again, by damped steps, as the Born charges had missed their sum rule) (102 atoms): 1,684 s on 16 vCPUs (Intel Xeon).", "r²SCAN+rVV10 force constants in VASP, 4 runs (99 to 104 atoms): 548 to 1,252 s each on 16 vCPUs (AMD EPYC, Intel Xeon).", "r²SCAN+rVV10 elastic constants in VASP, 5 runs (99 to 104 atoms): 828 to 1,751 s each on 16 vCPUs (AMD EPYC, Intel Xeon).", "HSE06 levels in VASP, 4 runs (99 to 104 atoms): 127 to 315 s each on 16 vCPUs (AMD EPYC, Intel Xeon).", "r²SCAN optical spectrum in VASP, 4 runs (99 to 104 atoms): 637 to 753 s each on 16 vCPUs (AMD EPYC).", "r²SCAN+rVV10 elastic constants in VASP, with no result: 1,093 s on 16 vCPUs (AMD EPYC)."]}